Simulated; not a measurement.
{"formula": "CaHf4Se8", "space_group": "R-3m", "property": "band gap", "method": {"name": "HSE06, without phonons or spin–orbit coupling", "program": "dft", "known_error": "In our tests HSE06 closed several narrow gaps, of up to 0.3 eV, and an optical one of 0.75 eV. A zero can also be false where the real crystal has a lower symmetry."}, "notes": ["The calculation keeps the crystal's symmetry, so it could miss a gap that needs orbitals or charges to order, or atoms to pair."], "structure": {"cell": {"a": 7.48, "c": 20.414}, "sites": [["Ca", "3a", 0, 0, 0], ["Hf", "3b", 0, 0, 0.5], ["Hf", "9d", 0.5, 0, 0.5], ["Se", "6c", 0, 0, 0.2437], ["Se", "18h", 0.1634, 0.8366, 0.5782]], "relaxed_in": "r²SCAN+rVV10", "starting_structure": "a calculated one from the Alexandria database"}, "values": {"band_gap_eV": 0.0}, "ground_state": {"method": "r²SCAN+rVV10", "program": "dft", "energy_above_hull_meV_per_atom": 8, "band_gap_eV": 0.0, "band_gap_with_spin_orbit_eV": 0.0, "magnetic_order": "none"}, "run_times": {"this_property": ["HSE06 single point with band energies (13 atoms, 4×4×4 k-mesh, bands at 2 k-points): 85 s on 16 vCPUs (Intel Xeon)."]}}